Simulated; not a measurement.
{"series": "Fluorite oxides with 2 Sc on cation sites and 2 Ta on cation sites, in a cell of 32 formula units, stress-free", "what_changes": "the host", "about": "These values are gathered from the members' own records, and the series may have further members that aren't given here. A pair of members is compared in the methods that have both. The methods disagree on it if two put it in opposite orders, each by more than any stated margin, and it's otherwise too close to tell if one is within that margin. Signs are counted likewise. A percentage is null where the mean size is within the margin. Agreement between methods doesn't show that they're right.", "quantities": [{"quantity": "the monoclinic (P2₁/c) phase's energy over the polar phase's, in meV per formula unit", "methods_and_checks": ["DFT, from structures that the learned potential PET-MAD proposed. Each semilocal functional has its own relaxations, and any other method is a single point on those of r²SCAN+rVV10. The nearest checks against measurements follow, for r²SCAN+rVV10. The tetragonal phase's energy over the monoclinic's at 0 K, against the heats of that change in hot HfO2 and ZrO2: 28% too high on 2 values (mark 30%); the change is 98% off. This missed our marks. Whether the dopants with which one lab found a high remanent polarisation (Y, La, Sr, Ba, Nd, Sm and Er) favour polar over monoclinic HfO2, at 6.25%, more than those with a low one (Al, Ga, In, Mg, Co and Ni): 42 of 42 pairs go the right way. This met our marks. The order within either group wasn't tested. Which way HfO2's phases move with more Y, Sr, Ba, Mg or Ce, against experiment: 5 of 6 go the right way. This met our marks. The wrong one is Mg's."], "members": [{"member": "Hf0.5Zr0.5O2", "r²SCAN+rVV10": -39.6, "r²SCAN": -56.1, "PBEsol": -57.2, "LDA": -45.2}, {"member": "HfO2", "r²SCAN+rVV10": -44.8, "r²SCAN": -61.9, "PBEsol": -61.4, "LDA": -50.5, "HSE06": -69.7}, {"member": "ZrO2", "r²SCAN+rVV10": -35.4, "r²SCAN": -51.3, "PBEsol": -53.8, "LDA": -41.0, "HSE06": -62.8}]}, {"quantity": "the tetragonal (P4₂/nmc) phase's energy over the polar phase's, in meV per formula unit", "methods_and_checks": ["DFT, from structures that the learned potential PET-MAD proposed. Each semilocal functional has its own relaxations, and any other method is a single point on those of r²SCAN+rVV10. The nearest checks against measurements follow, for r²SCAN+rVV10. The tetragonal phase's energy over the monoclinic's at 0 K, against the heats of that change in hot HfO2 and ZrO2: 28% too high on 2 values (mark 30%); the change is 98% off. This missed our marks. Whether the dopants with which one lab found a high remanent polarisation (Y, La, Sr, Ba, Nd, Sm and Er) favour polar over monoclinic HfO2, at 6.25%, more than those with a low one (Al, Ga, In, Mg, Co and Ni): 42 of 42 pairs go the right way. This met our marks. The order within either group wasn't tested. Which way HfO2's phases move with more Y, Sr, Ba, Mg or Ce, against experiment: 5 of 6 go the right way. This met our marks. The wrong one is Mg's."], "members": [{"member": "Hf0.5Zr0.5O2", "r²SCAN+rVV10": 54.8, "r²SCAN": 55.4, "PBEsol": 52.1, "LDA": 44.3, "HSE06": 54.3}, {"member": "HfO2", "note": "Its own record lists a doubt. Of the Hf and Zr that could have eight bonds in the tetragonal cell, fewer keep them in r²SCAN (64%) than in r²SCAN+rVV10 (100%). So that cell has distorted there, and part of the difference between the functionals is one of structure.", "r²SCAN+rVV10": 76.5, "PBEsol": 71.0, "LDA": 67.6, "HSE06": 71.3}, {"member": "ZrO2", "r²SCAN+rVV10": 33.3, "r²SCAN": 35.0, "PBEsol": 32.7, "LDA": 20.9, "HSE06": 36.4}]}, {"quantity": "the polar phase's gap, in eV", "methods_and_checks": ["DFT, from structures that the learned potential PET-MAD proposed. Each semilocal functional has its own relaxations, and any other method is a single point on those of r²SCAN+rVV10. The gap counts a defect's level. The nearest checks against measurements follow. The HSE06 gap, against a film of Hf0.5Zr0.5O2: 6% too high on 1 value (mark 10%). This met our marks."], "members": [{"member": "Hf0.5Zr0.5O2", "r²SCAN+rVV10": 4.21, "r²SCAN": 4.21, "PBEsol": 3.7, "LDA": 3.7, "HSE06": 5.34}, {"member": "HfO2", "r²SCAN+rVV10": 4.25, "r²SCAN": 4.26, "PBEsol": 3.75, "LDA": 3.73, "HSE06": 5.4}, {"member": "ZrO2", "r²SCAN+rVV10": 4.15, "r²SCAN": 4.17, "PBEsol": 3.65, "LDA": 3.64, "HSE06": 5.27}], "agreement": {"margin": 0.03, "all methods": {"on_each_member's_sign": {"agree": 3, "disagree": 0}, "on_each_pair's_order": {"agree": 2, "disagree": 0, "too_close_to_tell": 1}}, "r²SCAN against r²SCAN+rVV10": {"on_each_member's_sign": {"agree": 3, "disagree": 0}, "on_each_pair's_order": {"agree": 3, "disagree": 0}, "mean_difference": 0.01, "mean_absolute_difference_as_percent_of_the_mean_size": 0.2, "mean_absolute_difference_in_changes_between_members_as_percent_of_their_mean_size": 20.0}, "PBEsol against r²SCAN+rVV10": {"on_each_member's_sign": {"agree": 3, "disagree": 0}, "on_each_pair's_order": {"agree": 3, "disagree": 0}, "mean_difference": -0.503, "mean_absolute_difference_as_percent_of_the_mean_size": 12.0, "mean_absolute_difference_in_changes_between_members_as_percent_of_their_mean_size": 10.0}, "LDA against r²SCAN+rVV10": {"on_each_member's_sign": {"agree": 3, "disagree": 0}, "on_each_pair's_order": {"agree": 2, "disagree": 0, "too_close_to_tell": 1}, "mean_difference": -0.513, "mean_absolute_difference_as_percent_of_the_mean_size": 12.2, "mean_absolute_difference_in_changes_between_members_as_percent_of_their_mean_size": 10.0}, "HSE06 against r²SCAN+rVV10": {"on_each_member's_sign": {"agree": 3, "disagree": 0}, "on_each_pair's_order": {"agree": 3, "disagree": 0}, "mean_difference": 1.13, "mean_absolute_difference_as_percent_of_the_mean_size": 27.0, "mean_absolute_difference_in_changes_between_members_as_percent_of_their_mean_size": 30.0}}}, {"quantity": "the barrier to uniform reversal by the tetragonal structure, in meV per formula unit", "methods_and_checks": ["DFT, from structures that the learned potential PET-MAD proposed. Each semilocal functional has its own relaxations, and any other method is a single point on those of r²SCAN+rVV10. A barrier is its top over the starting state, so it leaves out the larger climb from any lower structure on the way. Barriers have no measured values. The nearest checks against measurements follow, for r²SCAN+rVV10. The steepest slope of a uniform reversal's energy against its polarisation, on the route where it's least, against the coercive fields along c of (111) HfO2 films with Ce, Y or Zr: 7.7 times as large on 5 values (mark 50%). This missed our marks. Films switch by nuclei and moving walls."], "members": [{"member": "Hf0.5Zr0.5O2", "r²SCAN+rVV10": 63.5, "r²SCAN": 61.4, "PBEsol": 60.8, "LDA": 59.2, "HSE06": 60.5}, {"member": "HfO2", "r²SCAN+rVV10": 83.5, "r²SCAN": 83.7, "PBEsol": 78.2, "LDA": 79.2, "HSE06": 77.0}, {"member": "ZrO2", "r²SCAN+rVV10": 45.7, "r²SCAN": 44.2, "PBEsol": 45.2, "LDA": 42.4, "HSE06": 44.6}], "agreement": {"margin": 2.0, "all methods": {"on_each_member's_sign": {"agree": 3, "disagree": 0}, "on_each_pair's_order": {"agree": 3, "disagree": 0}}, "r²SCAN against r²SCAN+rVV10": {"on_each_member's_sign": {"agree": 3, "disagree": 0}, "on_each_pair's_order": {"agree": 3, "disagree": 0}, "mean_difference": -1.13, "mean_absolute_difference_as_percent_of_the_mean_size": 2.0, "mean_absolute_difference_in_changes_between_members_as_percent_of_their_mean_size": 6.1}, "PBEsol against r²SCAN+rVV10": {"on_each_member's_sign": {"agree": 3, "disagree": 0}, "on_each_pair's_order": {"agree": 3, "disagree": 0}, "mean_difference": -2.83, "mean_absolute_difference_as_percent_of_the_mean_size": 4.4, "mean_absolute_difference_in_changes_between_members_as_percent_of_their_mean_size": 12.7}, "LDA against r²SCAN+rVV10": {"on_each_member's_sign": {"agree": 3, "disagree": 0}, "on_each_pair's_order": {"agree": 3, "disagree": 0}, "mean_difference": -3.97, "mean_absolute_difference_as_percent_of_the_mean_size": 6.2, "mean_absolute_difference_in_changes_between_members_as_percent_of_their_mean_size": 2.6}, "HSE06 against r²SCAN+rVV10": {"on_each_member's_sign": {"agree": 3, "disagree": 0}, "on_each_pair's_order": {"agree": 3, "disagree": 0}, "mean_difference": -3.53, "mean_absolute_difference_as_percent_of_the_mean_size": 5.5, "mean_absolute_difference_in_changes_between_members_as_percent_of_their_mean_size": 14.3}}}, {"quantity": "the barrier to uniform reversal across the cation planes, in meV per formula unit", "methods_and_checks": ["DFT, from structures that the learned potential PET-MAD proposed. Each semilocal functional has its own relaxations, and any other method is a single point on those of r²SCAN+rVV10. A barrier is its top over the starting state, so it leaves out the larger climb from any lower structure on the way. Barriers have no measured values. The nearest checks against measurements follow, for r²SCAN+rVV10. The steepest slope of a uniform reversal's energy against its polarisation, on the route where it's least, against the coercive fields along c of (111) HfO2 films with Ce, Y or Zr: 7.7 times as large on 5 values (mark 50%). This missed our marks. Films switch by nuclei and moving walls."], "members": [{"member": "Hf0.5Zr0.5O2", "r²SCAN+rVV10": 144.5, "r²SCAN": 157.0, "PBEsol": 147.4, "LDA": 144.4, "HSE06": 175.6}, {"member": "HfO2", "r²SCAN+rVV10": 161.0, "r²SCAN": 173.8, "PBEsol": 162.5, "LDA": 159.3, "HSE06": 190.9}, {"member": "ZrO2", "r²SCAN+rVV10": 126.5, "r²SCAN": 138.5, "PBEsol": 131.0, "LDA": 128.0, "HSE06": 159.2}], "agreement": {"margin": 2.0, "all methods": {"on_each_member's_sign": {"agree": 3, "disagree": 0}, "on_each_pair's_order": {"agree": 3, "disagree": 0}}, "r²SCAN against r²SCAN+rVV10": {"on_each_member's_sign": {"agree": 3, "disagree": 0}, "on_each_pair's_order": {"agree": 3, "disagree": 0}, "mean_difference": 12.4, "mean_absolute_difference_as_percent_of_the_mean_size": 8.6, "mean_absolute_difference_in_changes_between_members_as_percent_of_their_mean_size": 2.3}, "PBEsol against r²SCAN+rVV10": {"on_each_member's_sign": {"agree": 3, "disagree": 0}, "on_each_pair's_order": {"agree": 3, "disagree": 0}, "mean_difference": 2.97, "mean_absolute_difference_as_percent_of_the_mean_size": 2.1, "mean_absolute_difference_in_changes_between_members_as_percent_of_their_mean_size": 8.7}, "LDA against r²SCAN+rVV10": {"on_each_member's_sign": {"agree": 3, "disagree": 0}, "on_each_pair's_order": {"agree": 3, "disagree": 0}, "mean_difference": -0.1, "mean_absolute_difference_as_percent_of_the_mean_size": 0.8, "mean_absolute_difference_in_changes_between_members_as_percent_of_their_mean_size": 9.3}, "HSE06 against r²SCAN+rVV10": {"on_each_member's_sign": {"agree": 3, "disagree": 0}, "on_each_pair's_order": {"agree": 3, "disagree": 0}, "mean_difference": 31.2, "mean_absolute_difference_as_percent_of_the_mean_size": 21.7, "mean_absolute_difference_in_changes_between_members_as_percent_of_their_mean_size": 8.1}}}, {"quantity": "the barrier on the lowest free path found, in meV per formula unit", "methods_and_checks": ["DFT, from structures that the learned potential PET-MAD proposed. Each semilocal functional has its own relaxations, and any other method is a single point on those of r²SCAN+rVV10. A barrier is its top over the starting state, so it leaves out the larger climb from any lower structure on the way. On a free path the rows of atoms needn't reverse in step, so its barrier depends on the cell's size. The main method is r²SCAN+rVV10. The other methods have only the saddle that is highest in the main one. Barriers have no measured values. The nearest checks against measurements follow, for r²SCAN+rVV10. The steepest slope of a uniform reversal's energy against its polarisation, on the route where it's least, against the coercive fields along c of (111) HfO2 films with Ce, Y or Zr: 7.7 times as large on 5 values (mark 50%). This missed our marks. Films switch by nuclei and moving walls."], "members": [{"member": "Hf0.5Zr0.5O2", "r²SCAN+rVV10": 54.3, "r²SCAN": 59.4, "PBEsol": 54.0, "LDA": 53.1}, {"member": "HfO2", "note": "Its own record lists a doubt. In r²SCAN no saddle was found near the free path's top, so it has no value there.", "r²SCAN+rVV10": 56.5, "PBEsol": 55.6, "LDA": 55.1}, {"member": "ZrO2", "r²SCAN+rVV10": 41.6, "r²SCAN": 40.0, "PBEsol": 41.2, "LDA": 38.4, "HSE06": 40.2}]}, {"quantity": "the polarisation that reverses by the tetragonal structure, in μC/cm²", "methods_and_checks": ["DFT, from structures that the learned potential PET-MAD proposed. Each semilocal functional has its own relaxations, and any other method is a single point on those of r²SCAN+rVV10. The nearest checks against measurements follow, for r²SCAN+rVV10. The polarisation by the tetragonal route, against spontaneous ones inferred from Y-doped HfO2 films: 12% off on 3 values (mark 20%). This met our marks. That polarisation, against √3 times the remanent one of (111) HfO2 films with Ce, Y or Zr: 2.1 times as large on 5 values (mark 20%); the changes are 46% off; 2 of 2 go the right way. This missed our marks. A remanent value counts only the part of a film that is polar and switches."], "members": [{"member": "Hf0.5Zr0.5O2", "r²SCAN+rVV10": 54.0, "r²SCAN": 52.1, "PBEsol": 54.7, "LDA": 57.1}, {"member": "HfO2", "r²SCAN+rVV10": 54.5, "r²SCAN": 52.4, "PBEsol": 54.8, "LDA": 57.3}, {"member": "ZrO2", "r²SCAN+rVV10": 53.9, "r²SCAN": 51.8, "PBEsol": 54.7, "LDA": 56.9}], "agreement": {"margin": 0.3, "all methods": {"on_each_member's_sign": {"agree": 3, "disagree": 0}, "on_each_pair's_order": {"agree": 0, "disagree": 0, "too_close_to_tell": 3}}, "r²SCAN against r²SCAN+rVV10": {"on_each_member's_sign": {"agree": 3, "disagree": 0}, "on_each_pair's_order": {"agree": 1, "disagree": 0, "too_close_to_tell": 2}, "mean_difference": -2.03, "mean_absolute_difference_as_percent_of_the_mean_size": 3.8, "mean_absolute_difference_in_changes_between_members_as_percent_of_their_mean_size": 33.3}, "PBEsol against r²SCAN+rVV10": {"on_each_member's_sign": {"agree": 3, "disagree": 0}, "on_each_pair's_order": {"agree": 0, "disagree": 0, "too_close_to_tell": 3}, "mean_difference": 0.6, "mean_absolute_difference_as_percent_of_the_mean_size": 1.1, "mean_absolute_difference_in_changes_between_members_as_percent_of_their_mean_size": 83.3}, "LDA against r²SCAN+rVV10": {"on_each_member's_sign": {"agree": 3, "disagree": 0}, "on_each_pair's_order": {"agree": 1, "disagree": 0, "too_close_to_tell": 2}, "mean_difference": 2.97, "mean_absolute_difference_as_percent_of_the_mean_size": 5.5, "mean_absolute_difference_in_changes_between_members_as_percent_of_their_mean_size": 50.0}}}, {"quantity": "the polarisation that reverses across the cation planes, in μC/cm²", "methods_and_checks": ["DFT, from structures that the learned potential PET-MAD proposed. Each semilocal functional has its own relaxations, and any other method is a single point on those of r²SCAN+rVV10. The nearest checks against measurements follow, for r²SCAN+rVV10. The polarisation by the tetragonal route, against spontaneous ones inferred from Y-doped HfO2 films: 12% off on 3 values (mark 20%). This met our marks. That polarisation, against √3 times the remanent one of (111) HfO2 films with Ce, Y or Zr: 2.1 times as large on 5 values (mark 20%); the changes are 46% off; 2 of 2 go the right way. This missed our marks. A remanent value counts only the part of a film that is polar and switches."], "members": [{"member": "Hf0.5Zr0.5O2", "r²SCAN+rVV10": 67.7, "r²SCAN": 68.9, "PBEsol": 67.3, "LDA": 67.0}, {"member": "HfO2", "r²SCAN+rVV10": 68.1, "r²SCAN": 69.6, "PBEsol": 67.9, "LDA": 67.5}, {"member": "ZrO2", "r²SCAN+rVV10": 67.0, "r²SCAN": 68.5, "PBEsol": 66.8, "LDA": 66.5}], "agreement": {"margin": 0.3, "all methods": {"on_each_member's_sign": {"agree": 3, "disagree": 0}, "on_each_pair's_order": {"agree": 3, "disagree": 0}}, "r²SCAN against r²SCAN+rVV10": {"on_each_member's_sign": {"agree": 3, "disagree": 0}, "on_each_pair's_order": {"agree": 3, "disagree": 0}, "mean_difference": 1.4, "mean_absolute_difference_as_percent_of_the_mean_size": 2.1, "mean_absolute_difference_in_changes_between_members_as_percent_of_their_mean_size": 27.3}, "PBEsol against r²SCAN+rVV10": {"on_each_member's_sign": {"agree": 3, "disagree": 0}, "on_each_pair's_order": {"agree": 3, "disagree": 0}, "mean_difference": -0.267, "mean_absolute_difference_as_percent_of_the_mean_size": 0.4, "mean_absolute_difference_in_changes_between_members_as_percent_of_their_mean_size": 18.2}, "LDA against r²SCAN+rVV10": {"on_each_member's_sign": {"agree": 3, "disagree": 0}, "on_each_pair's_order": {"agree": 3, "disagree": 0}, "mean_difference": -0.6, "mean_absolute_difference_as_percent_of_the_mean_size": 0.9, "mean_absolute_difference_in_changes_between_members_as_percent_of_their_mean_size": 18.2}}}]}